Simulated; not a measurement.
{"what": "The passage of one Pt atom through monolayer 1H-MoSe₂ with two Se vacancies, one in each face and as close as they can be.", "series": ["Metals through monolayer 1H-MoSe₂ with two Se vacancies, one in each face and as close as they can be (the metal changes)", "Pt through openings in monolayer 1H-MoSe₂ (the opening changes)", "Pt through sheets with two chalcogen vacancies, one in each face and as close as they can be (the sheet changes)"], "method": "Plane-wave PAW DFT in our DFT code, with a smooth cutoff about 570 eV, Gaussian smearing of 0.01 eV, a dipole correction and a search for lower electronic states at each minimum and top. Structures, and every value that names no other method, are from r²SCAN+rVV10 on Γ alone, at its own lattice constant. The values of HSE06+rVV10, rev-vdW-DF2, RPBE are single points at those structures, and not their own minima or saddles. HSE06's rVV10 has our DFT code's own fitted damping. RPBE has no dispersion. Each value under energies includes the change that r²SCAN+rVV10 gave on a Γ-centred 3×3 k-mesh. The periodic cell is neutral, with one guest, and the sheet free-standing, with no substrate, metal film or field. Energies are static, with no zero-point or thermal terms, and with collinear spin and no spin–orbit coupling.", "search": "The learned potential PET-MAD-S 1.6 proposed the structures: it dropped the atom on up to ten spots of each face (or of one, where they're alike) and put it at 16 random places in the sheet, all within 2.5 Å of the defect's middle, and relaxed 8 ways through, of which 1 had its minima relaxed in DFT. The minima and tops given here were then relaxed in r²SCAN+rVV10, with every atom free and the cell fixed, the tops by a climbing elastic band. The atom was also dropped into the widest channel in r²SCAN+rVV10 itself. The path is the lowest over all those hops, which may be joined through copies by symmetry. Hops that looked far lower than the highest weren't climbed. No path was tried on which the atom stays behind in place of one of the sheet's, so a lower route may exist.", "lab_check": "The barriers are unchecked, as we found no measured one for a metal's passage through a known opening. Against related measurements, mostly on supported sheets or bulk crystals, r²SCAN+rVV10 missed two of our marks. Taking a top under the free atom's energy plus 0.3 eV as passable, it gave 4 of 5 reported outcomes (3 of them inferred with DFT's help), but not the only one that was blocked, Au at bilayer silica. For K on graphene it gave a binding 46% (0.46 eV) stronger, and a height just over 7% lower, than those on graphite, against marks of 25% and 7%. It met our marks on 6 bond lengths in graphene's holes (1.2% off on average; 4 are EXAFS fits of N-doped carbon powders) and on adatoms' sites and magnetism (5 of 6 right, but not Co's site).", "known_errors": "The search can miss a lower path or minimum. A second one, with other random starts and twice the effort, moved 5 of 58 random cases' barriers by over 0.1 eV: one down by 0.4 eV (53%), and four up by 8 to 14%. Another learned potential led DFT to a barrier over 0.1 eV lower in 2 of 27 (by 4 to 5%), and to such a deeper minimum in 1 of 28 (by 7% of its binding). Cells about twice as large moved 10 barriers by 0.05 eV on average (1.5% of their mean, but 45% of the smallest), and their binding energies by up to 7%, though the cases that depend most on the k-mesh weren't among them. In 4 cases VASP, on the same structures, differed by up to 0.02 eV in the barrier (at most 8%) and up to 0.13 eV in the binding energy (29% of that one).", "definitions": "A minimum counts if the guest has pulled none of the sheet's atoms from its place and lies within 3.3 Å of the defect's axis, or else only where no other was found. A landing is the lowest such one that an atom dropped from that side relaxed into, which can lie within the sheet, or at which the proposed paths stopped at over 2.2 Å from the middle on that side, if the way from there has the same top. A barrier is the path's top over that landing, so it leaves out the energy to get away again afterwards. The binding energy is the free atom's and the empty sheet's, less that of the deepest minimum that counts, which needn't lie on the path. A height is over the sheet's middle plane, as that lies about the atom. The solid metal is fcc Pt.", "doubts": ["Some of these results are doubtful; see the notes after them."], "empty_sheet": {"cell": "Mo27Se52", "unstrained_lattice_constant_A": 3.304, "faces_are_alike": true, "widest_straight_channel_radius_to_the_nuclei_A": 1.78, "cell_moment_muB": {"r²SCAN+rVV10": 0.0, "HSE06+rVV10": 0.0, "rev-vdW-DF2": 0.0, "RPBE": 0.0}, "highest_filled_and_lowest_empty_level_from_the_upper_vacuum_eV": {"r²SCAN+rVV10": [-5.6, -4.43], "HSE06+rVV10": [-5.84, -4.25]}, "about": "This is the lowest form that was found from starts near the plain cut. One whose atoms have hopped to other sites could be lower.", "largest_move_as_the_opening_relaxed_A": 0.28}, "free_atom_moment_muB": {"r²SCAN+rVV10": 2.0, "HSE06+rVV10": 2.0, "rev-vdW-DF2": 2.0, "RPBE": 2.0}, "outcome": "In r²SCAN+rVV10 the opening holds the atom 2.5 eV more tightly than the perfect sheet does, so getting away costs more than passing.", "energies": {"barrier_from_above_eV": {"r²SCAN+rVV10": 1.35, "HSE06+rVV10": 1.29, "rev-vdW-DF2": 1.43, "RPBE": 1.7}, "binding_energy_eV": {"r²SCAN+rVV10": 5.5, "HSE06+rVV10": 5.36, "rev-vdW-DF2": 5.43, "RPBE": 4.35}, "top_over_the_free_atom_eV": {"r²SCAN+rVV10": -4.15, "HSE06+rVV10": -4.06, "rev-vdW-DF2": -3.99, "RPBE": -2.65}, "deepest_minimum_over_the_solid_metal_eV": {"r²SCAN+rVV10": 0.61}, "top_over_the_solid_metal_eV": {"r²SCAN+rVV10": 1.96}, "deepest_minimum_over_an_adatom_on_the_perfect_sheet_eV": {"r²SCAN+rVV10": -2.52, "HSE06+rVV10": -2.52, "rev-vdW-DF2": -2.48, "RPBE": -2.31}, "top_over_an_adatom_on_the_perfect_sheet_eV": {"r²SCAN+rVV10": -1.16, "HSE06+rVV10": -1.23, "rev-vdW-DF2": -1.05, "RPBE": -0.61}}, "agreement": {"barrier_from_above": "The 4 functionals span 0.41 eV (30% of r²SCAN+rVV10's value), and agree on the sign.", "binding_energy": "The 4 functionals span 1.15 eV (21% of r²SCAN+rVV10's value), and agree on the sign.", "top_over_the_free_atom": "The 4 functionals span 1.50 eV (36% of r²SCAN+rVV10's value), and agree on the sign."}, "rates": {"about": "log₁₀ of the passages a second of an atom at the upper landing, by Arrhenius's law with an assumed, and not calculated, attempt frequency of 10¹³ per second. It leaves out getting away on the far side, and the atom's leaving by easier ways.", "at_100_C": {"r²SCAN+rVV10": -5.2, "HSE06+rVV10": -4.4, "rev-vdW-DF2": -6.3, "RPBE": -10.0, "spread_in_decades": 5.5}, "at_400_C": {"r²SCAN+rVV10": 2.9, "HSE06+rVV10": 3.3, "rev-vdW-DF2": 2.3, "RPBE": 0.3, "spread_in_decades": 3.1}}, "landing_from_above": {"height_A": 1.97, "nearest_neighbours_A": {"Mo": [2.62, 2.62, 2.62]}, "guest_hirshfeld_moment_muB": 0.0, "guest_bader_charge_e": -0.45, "largest_move_of_a_sheet_atom_A": 0.12, "cell_moment_muB": {"r²SCAN+rVV10": 0.0, "HSE06+rVV10": 0.0, "rev-vdW-DF2": 0.0, "RPBE": 0.0}, "highest_filled_and_lowest_empty_level_from_the_upper_vacuum_eV": {"r²SCAN+rVV10": [-5.5, -4.29], "HSE06+rVV10": [-5.73, -4.1]}}, "top_of_the_path": {"height_A": 0.43, "nearest_neighbours_A": {"Mo": [2.35, 2.35, 2.35]}, "guest_hirshfeld_moment_muB": 0.0, "guest_bader_charge_e": -0.81, "sheet_bonds_opened": ["Mo–Mo from 2.82 to 3.96 Å", "Mo–Mo from 2.82 to 3.96 Å", "Mo–Mo from 2.82 to 4.09 Å"], "largest_move_of_a_sheet_atom_A": 0.71, "cell_moment_muB": {"r²SCAN+rVV10": 0.0, "HSE06+rVV10": 2.0, "rev-vdW-DF2": 0.0, "RPBE": 0.0}, "about_the_moments": "On the finer k-mesh r²SCAN+rVV10 gives the cell 2.0 μB, so these moments, and the splitting of any levels, come partly from the coarser one.", "highest_filled_and_lowest_empty_level_from_the_upper_vacuum_eV": {"r²SCAN+rVV10": [-5.15, -4.74], "HSE06+rVV10": [-5.54, -4.67]}, "energy_of_bending_the_sheet_alone_eV": 3.31}, "path": {"about": "From above to below, in r²SCAN+rVV10, without the finer mesh. Energies count from the landing from above, and the images' include the smearing's entropy.", "steps": [{"minimum_eV": 0.0, "height_A": 1.97, "nearest_neighbours_A": {"Mo": [2.62, 2.62, 2.62]}}, {"hop": "climbed", "top_eV": 1.37, "images_height_A": [1.97, 1.63, 1.05, 0.43, -0.0], "images_eV": [0.0, 0.53, 1.27, 1.37, 1.2], "images_cell_moment_muB": [0.0, 0.0, 2.0, 0.0, 0.0]}, {"minimum_eV": 1.2, "height_A": -0.0, "nearest_neighbours_A": {"Mo": [2.33, 2.33, 2.33]}}, {"hop": "climbed", "top_eV": 1.37, "images_height_A": [-0.0, -0.43, -0.98, -1.61, -1.97], "images_eV": [1.2, 1.37, 1.26, 0.55, 0.0], "images_cell_moment_muB": [0.0, 0.0, 2.0, 0.0, 0.0]}, {"minimum_eV": 0.0, "height_A": -1.97, "nearest_neighbours_A": {"Mo": [2.62, 2.62, 2.62]}}], "crosses_this_far_from_the_axis_A": 0.0}, "structures": {"about": "Cartesian positions in Å, from r²SCAN+rVV10, of the guest and of 24 of the sheet's atoms about its way.", "cell": [[14.866, 8.583, 0.0], [-14.866, 8.583, 0.0], [0.0, 0.0, 17.0]], "empty": ["Mo 3.24 -1.87 0.00", "Mo 1.41 0.81 0.00", "Se 3.15 0.02 1.65", "Se 3.15 0.02 -1.65", "Mo 4.89 0.96 0.00", "Mo -1.41 0.81 0.00", "Mo -3.28 3.76 0.00", "Se -1.59 2.72 1.65", "Se -1.59 2.72 -1.65", "Mo 0.00 3.74 0.00", "Se 1.59 2.72 1.65", "Se 1.59 2.72 -1.65", "Mo 3.28 3.76 0.00", "Mo -1.62 -4.72 0.00", "Mo -3.24 -1.87 0.00", "Se -1.56 -2.74 1.65", "Se -1.56 -2.74 -1.65", "Mo 1.62 -4.72 0.00", "Mo 0.00 -1.63 0.00", "Se 1.56 -2.74 1.65", "Se 1.56 -2.74 -1.65", "Mo -4.89 0.96 0.00", "Se -3.15 0.02 1.65", "Se -3.15 0.02 -1.65"], "landing_from_above": ["Pt 0.00 0.00 1.99", "Mo 3.26 -1.88 0.02", "Mo 1.51 0.87 0.03", "Se 3.21 0.02 1.67", "Se 3.18 0.01 -1.64", "Mo 4.91 0.95 0.00", "Mo -1.51 0.87 0.03", "Mo -3.28 3.78 0.00", "Se -1.62 2.77 1.67", "Se -1.60 2.75 -1.65", "Mo 0.00 3.76 0.02", "Se 1.62 2.77 1.67", "Se 1.60 2.75 -1.65", "Mo 3.28 3.78 0.00", "Mo -1.63 -4.73 0.00", "Mo -3.26 -1.88 0.01", "Se -1.59 -2.79 1.67", "Se -1.58 -2.76 -1.65", "Mo 1.63 -4.73 0.00", "Mo 0.00 -1.74 0.03", "Se 1.59 -2.79 1.67", "Se 1.58 -2.76 -1.65", "Mo -4.91 0.95 0.00", "Se -3.21 0.02 1.66", "Se -3.18 0.01 -1.65"], "top_of_the_path": ["Pt -0.04 -0.02 0.45", "Mo 3.24 -1.88 0.02", "Mo 1.96 1.13 0.01", "Se 3.36 0.01 1.72", "Se 3.34 0.00 -1.70", "Mo 5.00 0.92 0.00", "Mo -2.00 1.21 0.03", "Mo -3.31 3.90 0.00", "Se -1.70 2.95 1.74", "Se -1.68 2.92 -1.72", "Mo -0.01 3.74 0.02", "Se 1.69 2.90 1.72", "Se 1.66 2.89 -1.70", "Mo 3.30 3.87 0.00", "Mo -1.70 -4.80 0.00", "Mo -3.25 -1.88 0.02", "Se -1.68 -2.92 1.72", "Se -1.67 -2.90 -1.69", "Mo 1.73 -4.82 0.00", "Mo 0.05 -2.33 0.03", "Se 1.70 -2.95 1.74", "Se 1.69 -2.92 -1.72", "Mo -5.01 0.93 0.00", "Se -3.37 0.01 1.72", "Se -3.34 0.01 -1.69"]}, "notes_on_the_results": {"doubts": ["The top is a crossing of two electronic states, and not a smooth saddle. Other functionals would put that crossing elsewhere, so their single points there are probably too low."]}, "run_times": ["relaxation with r²SCAN+rVV10 in our DFT code (3 atoms): 7 s on 8 vCPUs (AMD EPYC).", "starting structures, relaxed by the learned potential PET-MAD-S 1.6 (79 atoms): 41 s on 4 vCPUs (AMD EPYC).", "r²SCAN+rVV10 relaxations in our DFT code, with searches for lower electronic states, 18 runs (79 to 80 atoms): 153 to 716 s each on 16 vCPUs (AMD EPYC).", "a search for resting places and paths, by the learned potential PET-MAD-S 1.6 (80 atoms): 1,002 s on 8 vCPUs (AMD EPYC).", "r²SCAN+rVV10 climbing elastic band in our DFT code, with a search for lower electronic states at its top, 4 runs (80 atoms): 1,384 to 7,522 s each on 16 vCPUs (AMD EPYC).", "single points in our DFT code, with searches for lower electronic states, by r²SCAN+rVV10, rev-vdW-DF2, RPBE, 4 runs (1 to 80 atoms): 229 to 1,975 s each on 16 vCPUs (AMD EPYC).", "HSE06+rVV10 single point in our DFT code, started from r²SCAN+rVV10's, with searches for lower electronic states, 4 runs (1 to 80 atoms): 45 to 92 s each on one H200.", "single points in our DFT code, with searches for lower electronic states, by r²SCAN+rVV10 (79 atoms): 1,119 s on 16 vCPUs (AMD EPYC).", "r²SCAN+rVV10 relaxation of the solid metal in our DFT code (1 atoms): 10 s on 8 vCPUs (AMD EPYC)."]}